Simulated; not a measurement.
{"series": "Ti(CH3CH(CH3)O)3(CH3C(CH3)O)*, on the clean faces of conductors", "what_changes": "the face", "about": "These values are gathered from the members' own records, and the series may have further members that aren't given here. A pair of members is compared in the methods that have both. The methods disagree on it if two put it in opposite orders, each by more than any stated margin, and it's otherwise too close to tell if one is within that margin. Signs are counted likewise. A percentage is null where the mean size is within the margin. Agreement between methods doesn't show that they're right.", "quantities": [{"quantity": "the energy of Ti(solid) + 12 CH4(g) + 4 H2O(g) → Ti(CH3CH(CH3)O)3(CH3C(CH3)O)* + 14.5 H2(g), in eV", "methods_and_checks": ["Plane-wave PAW DFT. rev-vdW-DF2 made the structures and vibrations, from starts that learned potentials proposed, and r²SCAN+rVV10, optB88-vdW and RPBE are single points on those structures. optB88-vdW is close kin to rev-vdW-DF2, so their agreement shows little, and RPBE has no dispersion, so it binds large fragments too weakly. A star marks what is adsorbed. Each fragment is alone in its cell on a clean face, where a film that grows is crowded and rough. Energies are electronic, with no zero-point energy unless they say so. Against 9 binding energies of H, O and small molecules on Ru, Rh and Ir, derived from measurements, the mean absolute error was 0.33 eV (29% of the mean size) in rev-vdW-DF2, 0.49 (43%) in r²SCAN+rVV10, 0.33 (29%) in optB88-vdW and 0.29 (25%) in RPBE. In rev-vdW-DF2, all of them were too strong. RPBE's error is mostly that of NH₃ and two alkanes, which it binds too weakly or not at all. In rev-vdW-DF2, 7 differences between them of over 0.2 eV (0.61 on average) were 25% off, and 100% had the right sign. So rev-vdW-DF2 missed our pass mark (0.2 eV and 25%, with differences under 50% off and 85% right in sign). Trends between faces are barely tested. No measured case had a halogen, a precursor or a large ligand, or was on Mo or a compound. In all 26 whole reactions that were checked against tabulated enthalpies (of metal halides, carbonyls and RuO₄), all four methods put the way from the gaseous precursor to the film too far uphill, by a mean 1.6 to 1.9 eV a molecule (47% to 57% of the mean size). Their spread doesn't show this error, and how it's shared among the steps is unknown."], "members": [{"member": "Al₃Ti(110)", "rev-vdW-DF2": 1.72, "r²SCAN+rVV10": 2.37, "optB88-vdW": 1.0, "RPBE": 7.16}, {"member": "C49-TiSi₂(021)", "rev-vdW-DF2": 2.42, "r²SCAN+rVV10": 3.06, "optB88-vdW": 1.81, "RPBE": 7.41}, {"member": "C54-TiSi₂(111)", "rev-vdW-DF2": 3.24, "r²SCAN+rVV10": 4.01, "optB88-vdW": 2.58, "RPBE": 8.2}, {"member": "C54-TiSi₂(131)", "rev-vdW-DF2": 0.94, "r²SCAN+rVV10": 1.57, "optB88-vdW": 0.27, "RPBE": 6.66}, {"member": "TiN(100)", "rev-vdW-DF2": 1.43, "r²SCAN+rVV10": 1.56, "optB88-vdW": 0.53, "RPBE": 7.63}, {"member": "Ti₅Si₃(0001)", "note": "It has no spin in r²SCAN+rVV10, which would make the slab a stronger magnet. Its energy includes rev-vdW-DF2's change with spin less the clean slab's, of -0.01 eV. It had the program's warning on its electronic state: unconfirmed state.", "rev-vdW-DF2": 1.32, "r²SCAN+rVV10": 1.91, "optB88-vdW": 0.66, "RPBE": 7.02}, {"member": "γ-TiAl(110)", "rev-vdW-DF2": 1.76, "r²SCAN+rVV10": 2.4, "optB88-vdW": 1.03, "RPBE": 7.11}], "agreement": {"margin": 0.05, "all methods but RPBE": {"on_each_member's_sign": {"agree": 7, "disagree": 0}, "on_each_pair's_order": {"agree": 18, "disagree": 1, "too_close_to_tell": 2}}, "all methods": {"on_each_member's_sign": {"agree": 7, "disagree": 0}, "on_each_pair's_order": {"agree": 15, "disagree": 4, "too_close_to_tell": 2}}, "r²SCAN+rVV10 against rev-vdW-DF2": {"on_each_member's_sign": {"agree": 7, "disagree": 0}, "on_each_pair's_order": {"agree": 18, "disagree": 1, "too_close_to_tell": 2}, "mean_difference": 0.579, "mean_absolute_difference_as_percent_of_the_mean_size": 31.6, "mean_absolute_difference_in_changes_between_members_as_percent_of_their_mean_size": 21.7}, "optB88-vdW against rev-vdW-DF2": {"on_each_member's_sign": {"agree": 7, "disagree": 0}, "on_each_pair's_order": {"agree": 19, "disagree": 1, "too_close_to_tell": 1}, "mean_difference": -0.707, "mean_absolute_difference_as_percent_of_the_mean_size": 38.6, "mean_absolute_difference_in_changes_between_members_as_percent_of_their_mean_size": 11.3}, "RPBE against rev-vdW-DF2": {"on_each_member's_sign": {"agree": 7, "disagree": 0}, "on_each_pair's_order": {"agree": 17, "disagree": 3, "too_close_to_tell": 1}, "mean_difference": 5.48, "mean_absolute_difference_as_percent_of_the_mean_size": 299.0, "mean_absolute_difference_in_changes_between_members_as_percent_of_their_mean_size": 58.6}}}]}